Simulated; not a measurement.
{"formula": "CaAu2Zn3", "space_group": "P6/mmm", "property": "plasma frequency and Fermi velocity", "method": {"name": "r²SCAN", "program": "The DFT code and BoltzTraP2 26.3.1", "known_error": "In our tests on 28 metals, its plasma frequencies missed the measured ones by 13% in the median and were mostly too high, most of all in the magnets Fe and FeSn, at 1.7 and 2.6 times the measured."}, "notes": ["BoltzTraP2 interpolated the bands from 2325 irreducible k-points. The sums over the Fermi surface are at 300 K, without spin–orbit coupling. The plasma frequency is Drude's, unscreened. All electrons are taken to have one mean free path λ, which isn't calculated. Correlations that make electrons heavier are left out."], "caution": "The crystal's structure or ground state is in some doubt; see the notes after the results.", "values": {"plasma_frequency_eV": 5.09, "rms_fermi_velocity_1e5_m_per_s": 7.23, "resistivity_times_mean_free_path_1e-16_ohm_m2": 15.2, "lowest_plasma_frequency_eV": 4.18, "highest_plasma_frequency_eV": 6.55, "resistivity_times_mean_free_path_along_best_axis_1e-16_ohm_m2": 10.1, "resistivity_times_mean_free_path_along_worst_axis_1e-16_ohm_m2": 20.3}, "structure": {"cell": {"a": 9.604, "c": 4.236}, "sites": [["Ca", "1a", 0, 0, 0], ["Ca", "2d", "1/3", "2/3", 0.5], ["Au", "6l", 0.1906, 0.3812, 0], ["Zn", "3f", 0.5, 0, 0], ["Zn", "6k", 0.2951, 0, 0.5]], "relaxed_in": "r²SCAN", "starting_structure": "a calculated one from the Alexandria database"}, "ground_state": {"method": "r²SCAN", "program": "dft", "energy_above_hull_meV_per_atom": 30, "magnetic_order": "none"}, "notes_on_the_results": {"notes": ["The plasma frequency is 4.18 eV in the ab plane and 6.55 along c, with a root mean square of 5.09. On their own k-mesh, these sums have 0.36 states per eV and atom at the Fermi level.", "The resistivity times λ is 20.3 × 10⁻¹⁶ Ω m² in the ab plane and 10.1 along c, with a harmonic mean of 15.2.", "The remaining notes are on the crystal's structure and ground state.", "Another structure of this formula, one from Alexandria in space group P6/mmm too but with its atoms arranged differently, lies 24 meV per atom below the crystal."]}, "run_times": {"this_property": ["r²SCAN single point with band energies, 13 runs (18 atoms, 144 k-points): from 9 s (bands at 30 k-points) to 99 s (bands at 775 k-points) on 16 vCPUs, summing to 11 min.", "BoltzTraP2, band interpolation and Boltzmann transport, 6 runs (18 atoms, 10 bands): from 7 s (30 irreducible k-points) to 56 s (2,325 irreducible k-points) on 4 vCPUs (Intel Xeon), summing to 2.0 min.", "Together these used 3.0 vCPU-hours."]}}